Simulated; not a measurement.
{"defect": "interstitial O", "place": "9.4 Å into the Si from interface 2, Si(110) under nitrided SiO₂", "stack": "nitrided SiO₂ on Si(110)", "series": ["interstitial O beside site 66 in a stack of nitrided SiO₂ on Si(110), and in stacks of the same bonding, by the channel's share of Ge"], "model": "The clean cell has 235 atoms and is 10.9 × 11.5 Å in the plane. It repeats 19 Å of Si and 13 Å of amorphous SiO₂, with no vacuum. In the plane the Si has r²SCAN's lattice constant (a = 5.444 Å). The film is one small, fully bonded network of about 2.3 g/cm³, which stands in for the glass. It has five N atoms near interface 1 and three near interface 2, but its band edges and permittivity are taken as the pure oxide's. The channel's atoms with one, two and three bonds to O or N number 11, 0 and 0 at interface 1, and 10, 0 and 1 at interface 2. The cell is one of 48 networks that were annealed by switching bonds under a model of springs, with four H atoms on chosen sorts of site. The learned potential PET-MAD relaxed the lowest, and r²SCAN chose among eight for a low energy, a clean gap, a small field in the channel and a usual density. The cell was aged until 47 anneals and pushes with PET-MAD proposed nothing that r²SCAN put 0.01 eV lower. r²SCAN then relaxed its atoms and its period. A real interface has many local structures, and this is only one.", "method": "Plane-wave PAW DFT in our DFT code, with waves that fade out about a cutoff of 510 eV and end at 561, the one k-point (¼, ¼, ¼) and 0.01 eV of Gaussian smearing. The meta-GGA r²SCAN and the screened hybrid HSE06 each relaxed all the atoms, at a fixed lattice. The learned potential PET-MAD, which knows no charge, relaxed 68 starts near this site and proposed 30 forms. Rough neutral single points, and then the relaxed states' orbitals, suggested which charges could be stable with the Fermi level between about -0.2 and 1.4 eV on HSE06's scale below. No charge past ±4 was tried, nor past ±2 in a cell that differs from the clean one only by an O atom or an added H. r²SCAN relaxed the likeliest forms, and some that were built by rule, with the charge +1, 0 or −2. In each charge that it held, it also relaxed any new form among the lowest two that another learned potential found from those forms and 32 or more distortions. That search had two rounds, whose starts and forms are counted together, repeats included. The second had more and other distortions, and handed up to twice as many forms to r²SCAN. HSE06 relaxed the lowest of them and further starts, with the charge +1 or 0. Each charge's lowest state was then solved again, in every functional, with a free spin and a search for lower electronic states. A charge counts only if it stays at the defect. Its periodic images are removed by this study's own solution of Komsa and Pasquarello's model, with a Gaussian charge and a fitted dipole between layers of calculated permittivity, lined up at the far atoms. As a check, HSE06 relaxed each state again in a cell of twice the area, without that search. A layer's band edges are calculated apart, in the same functional on a k-mesh, and lined up by the potential at its inner atoms. They are the bulk material's, and lack a thin layer's confinement, though a monolayer's are those of the lone sheet. A crystal's have r²SCAN's shift from spin–orbit coupling, which nothing else has, and a glass's lie in the tails of its bands. No energy has vibrations or temperature.", "known_errors": "Against 10 measured levels of dangling bonds at Si and SiC under SiO₂, HSE06 was 0.58 eV off on average (28% of the gap). That failed our check, as it did no better between like cases than predicting no change. On Si its +1/0 levels were on average 0.31 eV too low (28%), and its 0/−1 levels 0.13 eV too high (12%). On SiC those of a C adatom over a second-layer C, which may not be the measured centre, were 2.01 eV too high (62%). Against 46 measured levels of main-group defects in bulk crystals, placed in the middle of such stacks' channels, HSE06 gave a value for 43, and was 0.13 eV off on average (7% of the gap). That missed our marks, but beat predicting no change between like cases. Against 24 measured levels of transition metals placed likewise, HSE06 was 0.18 eV off on average (13% of the gap). That passed our check. Against 9 measured levels in insulators, which are less surely assigned, HSE06 gave a value for 7, and was 0.54 eV off on average (8% of the insulator's calculated gap), mostly too low. That missed our marks, but beat predicting no change between like cases. Against 36 measured valence offsets at insulators, HSE06 was 0.73 eV off on average (36% of their size), mostly too low. That missed our marks, but beat predicting no change between like cases. HSE06's isotropic hyperfine couplings were a median of 22% from 9 measured ones. That missed our marks, but beat predicting no change between like cases. A 4×4 k-mesh moved r²SCAN's formation energies of seven defects by up to 0.03 eV (about 1%) in a stack on Si that is 12 Å wide, and a Si vacancy's by 0.18 eV (about 5%) in one of 11 Å. The search for forms had one round unless the method says two, and it can miss a lower one, above all in a glass. After one round, a harder search put some charge over 0.1 eV lower in r²SCAN in 18 of 70 random defects, by 0.55 eV on average (19% of those formation energies) and up to 1.3. After two, a third round did so in 8 of 50 others, by 0.47 eV on average (23% of those formation energies) and up to 1.0. A state with fewer than two unpaired electrons had our DFT code's light search for lower electronic states, and its standard one lowered none of 180 such states. In 139 defects, VASP's r²SCAN levels on the same structures differed by 0.02 eV on average (0.8% of the first layer's HSE06 gap).", "notes": ["None of the other charges that were tried gave HSE06 a deep level in that range. This cell can't show a shallow level."], "conventions": "Edges, levels and orbitals count from each functional's own valence edge of Si, where that layer comes nearest to the defect. A formation energy has the Fermi level there, and exchanges atoms with O₂ molecules. Atoms keep their numbers in the clean stack. The near atoms' places count from the defect's centre, with z across the layers. Each is at its periodic image nearest that, so a bond may cross the cell's edge. An IAO charge is an atom's charge in our DFT code's intrinsic atomic orbitals.", "band_edges_eV": {"HSE06": {"Si": {"valence": 0.0, "conduction": 1.13}, "amorphous SiO₂": {"valence": -3.65, "conduction": 3.82}}, "HISS": {"Si": {"valence": 0.0, "conduction": 1.41}, "amorphous SiO₂": {"valence": -4.15, "conduction": 4.39}}, "TASK": {"Si": {"valence": 0.0, "conduction": 1.0}, "amorphous SiO₂": {"valence": -3.45, "conduction": 5.05}}, "r²SCAN": {"Si": {"valence": 0.0, "conduction": 0.76}, "amorphous SiO₂": {"valence": -3.08, "conduction": 3.28}}, "G₀W₀ from HSE06, in the bulk crystal, on HSE06's scale, with no like correction to the defect's levels": {"known_error": "G₀W₀'s edges aren't shown to be better than the hybrids'. It has no vertex terms or vibrations, its gap of Si is 1.41 eV, or 26% over the 1.12 measured at room temperature, and a start from r²SCAN made seven crystals' gaps 6 to 15% narrower.", "Si": {"valence": -0.55, "conduction": 0.86}}}, "lowest held charges as the Fermi level rises through the gap of Si": {"HSE06": ["0"], "HISS": ["0"], "TASK": ["0"], "r²SCAN": ["0"]}, "charge_states": [{"charge": "0", "formation_energy_eV": {"HSE06": -2.73, "HISS": -2.99, "r²SCAN": -2.9}, "in_HSE06": {"net_spin_moment_mu_B": 0, "atoms": [{"atom": "O236", "bonds_angstrom": {"Si65": 1.616, "Si57": 1.616}, "bond_angles_degrees": [163.2], "iao_charge": -0.92}, {"atom": "Si57", "bonds_angstrom": {"O236": 1.616, "Si55": 2.337, "Si47": 2.339, "Si56": 2.34}, "bond_angles_degrees": [96.0, 105.8, 105.9, 114.5, 115.6, 116.1], "iao_charge": 0.57, "iao_charge_in_the_clean_stack": 0.0}, {"atom": "Si65", "bonds_angstrom": {"O236": 1.616, "Si70": 2.33, "Si69": 2.332, "Si75": 2.335}, "bond_angles_degrees": [99.1, 100.4, 110.8, 113.8, 114.2, 116.3], "iao_charge": 0.57, "iao_charge_in_the_clean_stack": 0.0}], "new_bonds_angstrom": {"Si57–O236": 1.62, "Si65–O236": 1.62}, "broken_bonds_angstrom": {"Si57–Si65": 3.2}, "largest_move_of_a_host_atom_angstrom": {"within 5 Å": 0.42, "beyond": 0.1}, "included_correction_for_periodic_images_eV": 0.0, "near_atoms_angstrom": {"O236": [0.0, 0.0, 0.0], "Si65": [-0.72, 0.01, 1.44], "Si57": [1.11, 0.01, -1.17], "Si47": [-0.41, 0.02, -2.95], "Si69": [-1.94, -1.97, 1.27], "Si70": [-1.94, 1.99, 1.29], "Si56": [2.34, 1.98, -0.87], "Si55": [2.34, -1.95, -0.91], "Si75": [0.86, 0.02, 3.16], "Si46": [-1.79, 1.92, -2.65], "Si42": [-1.78, -1.9, -2.7], "Si58": [-3.16, -1.89, -0.76], "Si59": [-3.17, 1.92, -0.73], "Si49": [0.9, -3.82, -0.78], "Si71": [-0.48, -3.83, 1.14], "Si52": [0.9, 3.85, -0.76], "Si61": [-0.48, 3.84, 1.16]}}, "change of HSE06's formation energy in a cell of twice the area, eV": 0.01, "higher_forms_without_the_electronic_search": {"r²SCAN": [{"eV_higher": 0.11, "net_spin_moment_mu_B": 0, "new_bonds_angstrom": {"Si65–O236": 1.62, "Si75–O236": 1.62}, "broken_bonds_angstrom": {"Si65–Si75": 3.19}}, {"eV_higher": 0.16, "net_spin_moment_mu_B": 0, "new_bonds_angstrom": {"Si66–O236": 1.62, "Si78–O236": 1.62}, "broken_bonds_angstrom": {"Si66–Si78": 3.16}}]}}], "to_add_to_HSE06's_formation_energies_eV": {"with O from amorphous SiO₂ that is in equilibrium with the element Si": 4.29}, "charges_tried_and_not_held": {"HSE06": {"+1": "a hole lay in the stack's own filled states, wholly or in part"}, "r²SCAN": {"+1": "a hole lay in the stack's own filled states, wholly or in part"}}, "agreement_of_the_functionals": {"formation_energies_of_one_sign": "1 of 1"}, "run_times": ["r²SCAN relaxation in our DFT code, 2 runs (235 to 236 atoms): 43 to 129 s each on 16 vCPUs (AMD EPYC, AMD EPYC 9755).", "search of the defect's forms with the learned potential PET-MAD, 2 runs (236 atoms): 553 to 618 s each on 16 vCPUs (AMD EPYC).", "r²SCAN single point with a search for lower states in our DFT code (235 atoms): 89 s on 16 vCPUs (AMD EPYC).", "r²SCAN rough single points on the proposed forms in our DFT code, 8 runs (236 atoms): 82 to 122 s each on 16 vCPUs (AMD EPYC 9755, Intel Xeon 6975P-C).", "r²SCAN relaxation in our DFT code, 9 runs (236 atoms): 10 to 13 s each on one H100.", "relaxations with a learned potential, and not DFT, 2 runs (236 atoms): 7 to 13 s each on one shared H100.", "r²SCAN single point with a search for lower states in our DFT code (236 atoms): 12 s on one H100.", "HSE06 relaxation in our DFT code (235 atoms): 224 s on 16 vCPUs (AMD EPYC).", "HSE06 single point with a search for lower states in our DFT code (235 atoms): 28 s on one H200.", "HSE06 relaxation in our DFT code, 3 runs (236 to 471 atoms): 13 to 29 s each on one H100.", "HSE06 single point with a search for lower states in our DFT code (236 atoms): 31 s on one H100.", "HISS single point with a search for lower states in our DFT code, 2 runs (235 to 236 atoms): 45 to 48 s each on one H100.", "TASK single point with a search for lower states in our DFT code (236 atoms): 11 s on one H100.", "TASK single point with a search for lower states in our DFT code (235 atoms): 95 s on 16 vCPUs (AMD EPYC).", "HSE06 relaxation in our DFT code (470 atoms): 34 s on one H200."]}